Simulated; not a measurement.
{"formula": "As2Te5", "space_group": "C2/m", "property": "plasma frequency and Fermi velocity", "method": {"name": "r²SCAN+rVV10", "program": "The DFT code and BoltzTraP2 26.3.1", "known_error": "In our tests on 28 metals, its plasma frequencies missed the measured ones by 13% in the median and were mostly too high, most of all in the magnets Fe and FeSn, at 1.7 and 2.6 times the measured."}, "notes": ["BoltzTraP2 interpolated the bands from 16212 irreducible k-points. The sums over the Fermi surface are at 300 K, without spin–orbit coupling. The plasma frequency is Drude's, unscreened. All electrons are taken to have one mean free path λ, which isn't calculated. Correlations that make electrons heavier are left out."], "caution": "Some of these results are doubtful; see the notes after them.", "structure": {"cell": {"a": 14.142, "b": 4.037, "c": 8.481, "beta": 115.83}, "sites": [["As", "4i", 0.2816, 0, 0.1531], ["Te", "2a", 0, 0, 0], ["Te", "4i", 0.2174, 0, 0.6366], ["Te", "4i", 0.5132, 0, 0.7489]], "relaxed_in": "r²SCAN+rVV10", "starting_structure": "a calculated one from the Open Quantum Materials Database"}, "values": {"plasma_frequency_eV": 0.74, "rms_fermi_velocity_1e5_m_per_s": 3.83, "resistivity_times_mean_free_path_1e-16_ohm_m2": 373, "lowest_plasma_frequency_eV": 0.39, "highest_plasma_frequency_eV": 0.96, "resistivity_times_mean_free_path_along_best_axis_1e-16_ohm_m2": 240, "resistivity_times_mean_free_path_along_worst_axis_1e-16_ohm_m2": 995}, "ground_state": {"method": "r²SCAN+rVV10", "program": "dft", "energy_above_hull_meV_per_atom": 46, "magnetic_order": "none"}, "notes_on_the_results": {"notes": ["The plasma frequency is 0.96 eV at 14° from c, 0.76 along b and 0.39 at 14° from the normal to the bc plane, with a root mean square of 0.74.", "The resistivity times λ is 240 × 10⁻¹⁶ Ω m² at 19° from c, 349 along b and 995 at 19° from the normal to the bc plane, with a harmonic mean of 373.", "In this method it has few carriers, whose number rests on a slight overlap of the bands, so these figures are only rough.", "The remaining notes are on the crystal's structure and ground state.", "The crystal's relaxation moved far from the starting structure.", "The ground state's bands, in r²SCAN+rVV10, touch or overlap only slightly, and that functional can close a real gap."]}, "run_times": {"this_property": ["r²SCAN+rVV10 single point with band energies, 19 runs (7 atoms, 200 k-points): from 9 s (bands at 112 k-points) to 55 s (bands at 2,316 k-points) on 16 vCPUs (AMD EPYC), summing to 10 min.", "BoltzTraP2, band interpolation and Boltzmann transport, 4 runs (7 atoms): from 3 s (4 bands, 112 irreducible k-points) to 15 s (4 bands, 1,986 irreducible k-points) on 4 vCPUs (AMD EPYC), summing to 24 s.", "BoltzTraP2, band interpolation and Boltzmann transport, 2 runs (7 atoms, 4 bands): 1.8 min (5,561 irreducible k-points) and 14 min (16,212 irreducible k-points) on 32 vCPUs.", "Together these used 11 vCPU-hours."]}}